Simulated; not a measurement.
{"formula": "Lu2O2(O2)", "space_group": "C2/m", "property": "point defect", "of": {"defect": "O vacancy", "site": ["O", "4i", 0.4042, 0, 0.5478]}, "method": {"name": "r²SCAN supercell at one k-point, searched from several starting structures in PBEsol, corrected for its size, and set against HSE06's band edges", "program": "VASP 6.6.1, with our DFT code for the band edges and the permittivity, and pydefect 0.10.1 for the correction", "known_error": "Seven anion vacancies' levels were 0.6 eV from measured ones on average; formation energies were 0.5 eV off for Schottky and Frenkel pairs, nearly all in halides, and a like calculation of neutral oxygen vacancies was 0.8 eV off."}, "notes": ["The remaining notes are on the crystal's structure and ground state.", "The gap in r²SCAN is typically 20 to 30% too narrow, by our tests."], "caution": "Some of these results are doubtful; see the notes after them.", "values": {"host_band_gap_eV": 5.93, "stable_charges": [0, -1, -2, -3, -4], "transition_levels": [{"charges": "0/-1", "above_valence_band_eV": 2.77, "below_conduction_band_eV": 3.16}, {"charges": "-1/-2", "above_valence_band_eV": 3.08, "below_conduction_band_eV": 2.84}, {"charges": "-2/-3", "above_valence_band_eV": 3.35, "below_conduction_band_eV": 2.58}, {"charges": "-3/-4", "above_valence_band_eV": 3.67, "below_conduction_band_eV": 2.26}], "formation_energy_with_fermi_level_at_valence_band_top_eV": {"0": 0.78, "-1": 3.55, "-2": 6.63, "-3": 9.98, "-4": 13.65}, "formation_energy_with_fermi_level_in_mid_gap_eV": 0.59, "growth_for_these_energies": {"chemical_potentials_from_elements_at_0_K_eV": {"O": 0.0}, "in_equilibrium_with": ["the phases into which the crystal would decompose, in its place"]}, "unpaired_electrons": {"0": 0, "-1": 1, "-2": 2, "-3": 1, "-4": 0}}, "structure": {"cell": {"a": 6.762, "b": 3.577, "c": 6.035, "beta": 95.77}, "sites": [["Lu", "4i", 0.1795, 0, 0.2278], ["O", "4i", 0.1454, 0, 0.8535], ["O", "4i", 0.4042, 0, 0.5478]], "relaxed_in": "r²SCAN", "starting_structure": "a calculated one from the Alexandria database"}, "ground_state": {"method": "r²SCAN", "program": "our DFT code", "energy_above_hull_meV_per_atom": 25, "magnetic_order": "none"}, "notes_on_the_results": {"notes": ["Charges from +2 to −4 were calculated, in a supercell of 72 atoms whose images lie 9.5 Å apart. There, at one mean-value k-point, away from Γ, VASP relaxed 14 defect structures with PBEsol, and then, with r²SCAN, the best at each charge that the defect held. A relaxation stops, often at its first step in the second functional, once it is predicted to gain under 4 meV more in the first or 8 meV in the second, and that gain is counted. One that runs out of steps may have up to 50 meV left. The size correction (after Kumagai and Oba) uses a static permittivity of 10.1 to 11.4 by axis. Of two sites it is on the one that is lowest at a charge of 0, by 0.00 eV in PBEsol. Its other charges were started only there, and on another site its levels may differ.", "Aligned by the mean electrostatic potential, HSE06's valence-band top lies 0.93 eV below r²SCAN's, and its conduction-band bottom 0.72 eV above r²SCAN's, whose gap is 4.28 eV with the supercell's settings. Unless it is said below, a deep level stays put while those edges move, so its depth changes by that edge's shift.", "At a charge of 0, its nearest O (at first 1.47 Å away) moves about 0.3 Å inwards. At a charge of −1, with one unpaired electron and 86% of the atoms' spin on two O, its nearest O (at first 1.47 Å away) moves about 0.25 Å inwards. At a charge of −2, with two unpaired electrons and 86% of the atoms' spin on four O, its nearest O (at first 1.47 Å away) moves about 0.2 Å inwards. At a charge of −3, with one unpaired electron and 86% of the atoms' spin on two O, its nearest O (at first 1.47 Å away) moves about 0.1 Å inwards. At a charge of −4, its nearest O (at first 1.47 Å away) moves about 0.05 Å inwards.", "By these energies the crystal can't form from O₂ at 1000 K and 1 bar (−1.10 eV for O), so, of the growths that its competing phases allow, the one that needs the least of that gas is taken, whether or not it is the best. These energies put the crystal 20 meV per atom above its competing phases of other formulas, which is within the functional's error, so it is taken as level with them, which narrows the chemical potentials' range or fixes them.", "At a charge of −2 the defect can capture a hole from the valence-band top, which frees 3.08 eV. Its luminescence isn't settled, since the run at a charge of −1 with the atoms held didn't finish.", "With the Fermi level less than 2.61 eV below the conduction-band bottom its energy is below zero, so it would form until it had pushed the Fermi level back.", "The size correction reaches 2.7 eV, so the energy at a charge of −3 and −4 is less sure. By this method, the last electron at a charge of −3 and −4 is bound hardly more deeply, if at all, than one that traps itself in the perfect crystal, which gains 2.67 eV with its self-interaction avoided. So it may belong or pass to the host, and those charges may not be stable. Each charge's spin was chosen at a k-point that splits degenerate levels, and in PBEsol unless another came close there, so a higher one may be the true one. HSE06 often makes so wide a gap too narrow, by a few tenths of an eV or, in the widest, by over 2 eV, so levels may lie further from one edge or both than is given, and one just inside the true gap may be missed. The edges' error also passes into the formation energies of charged states, and of those with a shallow or localised carrier."]}, "run_times": {"this_property": ["Our DFT code, r²SCAN single point (6 atoms, 128 k-points): 6 s on 4 vCPUs (AMD EPYC).", "Our DFT code, HSE06 single point with band energies (6 atoms, 81 k-points, bands at 8 k-points): 38 s on 16 vCPUs (Intel Xeon).", "Our DFT code, r²SCAN single point with band energies (6 atoms, 256 k-points, bands at 4 k-points): 7 s on 4 vCPUs (Intel Xeon Platinum 8488C).", "Our DFT code, r²SCAN DFPT Γ-point phonons, permittivity and Born charges with their ground state (6 atoms, 128 k-points, further k-points of its own for the field's response): 11 s on 16 vCPUs (AMD EPYC).", "pydefect, finite-size charge corrections, 16 runs: 2 to 3 s each on 4 vCPUs (Intel Xeon), summing to 34 s.", "Its runs, timed or not, include those on the perfect crystal, and any on an element, but not those behind its hull of competing phases."]}}